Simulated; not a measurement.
{"material": "amorphous Sb₁₇Ge₁₀Te₇₃", "family": "selector and phase-change alloys", "design": {"base": "Te", "second": "Sb", "second_percent": 17, "third": "Ge", "third_percent": 10, "fourth": null, "fourth_percent": 0}, "nominal_atomic_percent": {"Ge": 10.0, "Sb": 17.0, "Te": 73.0}, "method": "A learned potential (a NEP) cooled 6 melts of about 101 atoms (starting temperature 1200 K) at 0.7 K/ps, under 0.3 GPa, and another, PET-MAD, annealed them. r²SCAN+rVV10 then relaxed each glass's atoms and volume at 0 K. The melts were cooled under a load, which was chosen to bring six trial glasses near their measured densities. So fast a quench leaves more disorder than a real glass has, and the composition may really crystallise or unmix. The cells were relaxed in r²SCAN+rVV10 at one k-point, without spin, first by VASP and then more tightly by our DFT code, which moved a cell's atoms by up to 0.67 Å. The density, the neighbours, the spectrum and HSE06's levels are our DFT code's, of the cells as it left them. The moduli, the formation energy and any dielectric constant are VASP's, of the cells as VASP had left them. A cell counts as relaxed if no force is over 0.15 eV/Å. A learned potential proposes how the ions follow a strain or a field, and directions in which it slides are pinned. That can leave one cell's modulus a fifth too high. The moduli are Voigt's averages, an upper bound. Neighbours are counted within 0.4 Å of the sum of their covalent radii but not across four-membered rings, and their means are over the atoms. The mean bond length averages each kind of bond's median. The formation energy is from the elements' crystals and molecules, whose runs had their own cutoff and k-meshes, with no correction. The electrons' responses are plain r²SCAN's. The spectrum is our DFT code's, of independent electrons on a 2×2×2 mesh, with the empty bands raised by HSE06's shift. Tauc's line is fitted where α is 100,000 to 400,000 per cm. The index is at 1550 nm, from that spectrum alone. The index leaves out the defects' absorption, below the Tauc gap or under 0.25 eV in r²SCAN. A nearly gapless cell's index can be a fifth from the others'. In plain r²SCAN the mean gap of the cells is 0.51 eV at Γ, but 0.29 eV on the spectrum's mesh, so a gap at Γ can overstate a cell's band gap.", "check_against_measurements": {"summary": "Against measurements on chalcogenide films and glasses, this method's mean error, and its root-mean-square error in a change, were: density 3% low and 4% (32 cases, and 1 with no value); Young's modulus 14% low and 20% (32 cases); index 7% high and 11% (18 cases); dielectric constant κ 4% high and 24% (8 cases, and 2 with no value); Tauc gap 22% low and 29% (27 cases). Over amorphous materials of all sorts, they were 1% high and 2% for 50 bond lengths, and 1% high and 13% for 53 coordination numbers. Between like materials the Tauc gap did no better than predicting no change. There were too few cases to judge dielectric constant κ. No formation energy or thermal conductivity was compared. The check didn't have our DFT code's relaxation, spectra and levels, so the errors with those are untested.", "properties": {"density": {"bar": "met", "least_change_taken_as_resolved": "10%"}, "Young's modulus": {"bar": "missed, with an error in a change of 20%, against a bar of 13% and 44% for predicting no change", "least_change_taken_as_resolved": "22%"}, "refractive index": {"bar": "missed, with an error in a change of 11%, against a bar of 3.5% and 22% for predicting no change", "least_change_taken_as_resolved": "13%"}, "mean bond length": {"bar": "missed, with an error in a change of 2.7% among films, against a bar of 2% and 22% for predicting no change", "least_change_taken_as_resolved": "4%"}, "mean coordination number": {"bar": "missed, with an error in a change of 13% (15% among films), against a bar of 10% and 69% for predicting no change", "least_change_taken_as_resolved": "17%"}}, "failed": {"Tauc gap, between like materials": "an error in a change of 29%, against a bar of 9% and 24% for predicting no change"}}, "caution": "Some of these results are doubtful; see the notes after them.", "density_g_per_cm3": {"mean": 5.738, "standard_error": 0.04, "cells": 5}, "youngs_modulus_gpa": null, "refractive_index": {"mean": 4.861, "standard_error": 0.133, "cells": 5}, "tauc_gap_ev": {"mean": 0.607, "standard_error": 0.048, "cells": 5}, "mean_coordination": {"mean": 2.557, "standard_error": 0.018, "cells": 5}, "mean_bond_length_angstrom": {"mean": 2.802, "standard_error": 0.009, "cells": 5}, "formation_energy_ev_per_atom": {"mean": 0.045, "standard_error": 0.002, "cells": 5}, "reuss_lower_bound_on_youngs_modulus_gpa": null, "neighbours": {"Ge": {"Ge": {"number": 0.08, "median_distance_angstrom": 2.588}, "Sb": {"number": 0.06, "median_distance_angstrom": 2.777}, "Te": {"number": 3.74, "median_distance_angstrom": 2.634}}, "Sb": {"Ge": {"number": 0.035, "median_distance_angstrom": 2.777}, "Te": {"number": 3.302, "median_distance_angstrom": 2.899}}, "Te": {"Ge": {"number": 0.51, "median_distance_angstrom": 2.634}, "Sb": {"number": 0.774, "median_distance_angstrom": 2.899}, "Te": {"number": 0.91, "median_distance_angstrom": 2.827}}}, "spectrum": {"note": "Near and below the gap it includes the defect states that so fast a quench leaves. There one cell's transition can dominate, and so coarse a mesh can exaggerate it. Points that those lowest transitions dominate are left out.", "photon_energy_ev": [0.1, 1.1, 1.6, 2.1, 2.6, 3.1, 3.6], "epsilon_2": [0.0, 9.876, 17.29, 21.341, 20.533, 16.876, 13.519]}, "each_cells_hse06_gap_between_levels_at_gamma_ev": [0.989, 0.7, 0.532, 0.46, 0.935], "hse06_shift_of_the_spectrum_ev": 0.278, "each_cells_refractive_index": [4.508, 4.89, 5.32, 4.923, 4.729], "notes_on_the_results": {"why_null": "Values of youngs_modulus_gpa and reuss_lower_bound_on_youngs_modulus_gpa that aren't known to be sound are left out.", "remarks": ["1 of the 6 melts ended with crystallites or stacked layers, and is left out.", "Cell 2 gave no response to a field. The electrons didn't reach self-consistency.", "Cell 4 gave no response to a field. As VASP had left it, its gap in r²SCAN is under 0.25 eV, which is too narrow for a finite field.", "HSE06's highest filled and lowest empty levels at Γ may be a defect's.", "HSE06's shift is how much further apart it puts the six levels on each side of the gap, on average, than r²SCAN does.", "Tauc's line is fitted to the cells' mean r²SCAN spectrum of independent electrons, raised by HSE06's shift, where α is 100,000 to 400,000 cm⁻¹.", "The cells that have a spectrum have a mean density of 5.738 g/cm³.", "These cells' mean spectrum absorbs at the index's wavelength (α is about 50,000 cm⁻¹), so that figure is the real part."]}, "run_times": ["melt and quench on a learned NEP in LAMMPS, and an anneal on PET-MAD-S 1.6, 6 runs (97 to 103 atoms): 700 to 1,201 s each on 4 vCPUs (AMD EPYC).", "r²SCAN+rVV10 relaxation in our DFT code, 5 runs (97 to 103 atoms): 94 to 192 s each on 8 vCPUs (AMD EPYC, Intel Xeon).", "r²SCAN optical spectrum and HSE06 levels in our DFT code, 5 runs (97 to 103 atoms): 127 to 156 s each on 16 vCPUs (AMD EPYC)."]}